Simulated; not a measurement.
{"formula": "As", "space_group": "R-3m", "property": "one free layer's structure and bands, and the energy to peel it off the crystal", "method": {"name": "r²SCAN+rVV10, with HSE06 for the gap that is marked so", "program": "dft", "known_error": "In our tests its exfoliation energies lay within the wide scatter of measurements for three crystals and 35% under the one measurement for a fourth, the gaps of 11 monolayers were on average a fifth narrower than tunnelling spectra give on a substrate (which itself narrows them), and the ionisation energies of three dichalcogenides were within 0.15 eV of the usual values on a substrate, so that with the narrow gaps their affinities came out 0.4 to 0.6 eV too large, while wide-gap BN's ionisation energy was 1.5 eV too small. Those tests were all without HSE06."}, "notes": ["Energies are for each Å² that the layer has in the crystal.", "The layer's values leave out spin–orbit coupling.", "The layer was relaxed with about 14 Å of vacuum between its images, keeping its symmetry, and wasn't tested for distortions or unstable vibrations. Its cell is converged to about 0.3% by its stress, with any steps made between relaxations in fixed cells.", "The space group and the ground state are the bulk crystal's, as are the sizes of the errors in the later notes, though their warnings about the method hold for the layer too."], "caution": "Some of these results are doubtful; see the notes after them.", "values": {"exfoliation_energy_meV_per_Å2": 15.4, "exfoliation_energy_meV_per_atom": 94, "exfoliation_energy_without_relaxing_the_layer_meV_per_Å2": 28.0, "layer_band_gap_eV": 1.91, "layer_gap_is_direct": false, "layer_least_direct_gap_eV": 2.45, "layer_valence_top_at": "Γ", "layer_conduction_bottom_at": "a point 0.6 of the way from Γ to M", "layer_band_gap_hse06_eV": 2.23, "layer_ionisation_energy_eV": 5.65, "layer_electron_affinity_eV": 3.75, "layer_magnetic_order": "none", "layer_thickness_between_outermost_nuclei_Å": 1.37, "layer_strain_when_freed_percent": -5.4, "layer_spacing_in_the_crystal_Å": 3.58, "shortest_contact_between_layers_Å": 3.17}, "structure": {"free_layer": {"layer_group_in_its_standard_setting": "p-3m1", "cell": {"a": 3.556, "b": 3.556, "gamma": 120.0}, "columns": ["element", "x", "y", "height_Å"], "atoms": [["As", 0.3333, 0.6667, -0.687], ["As", 0.6667, 0.3333, 0.687]], "relaxed_in": "r²SCAN+rVV10"}, "bulk_crystal": {"cell": {"a": 3.76, "c": 10.75}, "sites": [["As", "6c", 0, 0, 0.2259]], "relaxed_in": "r²SCAN+rVV10", "starting_structure": "a measured one from the Crystallography Open Database"}}, "ground_state": {"method": "r²SCAN+rVV10", "program": "dft", "energy_above_hull_meV_per_atom": 0, "magnetic_order": "none"}, "notes_on_the_results": {"notes": ["Where the edges lie is less sure than the gap, since other valleys may come close.", "In HSE06, by the DFT code, at the same positions and without spin–orbit coupling, the layer's gap is 2.23 eV, indirect by 0.63 eV. The crystal's gap in HSE06 is zero.", "The shortest contact between the crystal's layers is As–As, which may be partly a chemical bond, unlike those in the van der Waals crystals of our tests."]}, "run_times": {"this_property": ["r²SCAN+rVV10 single point, 7 runs (2 atoms): from 2 s (49 k-points, cell with vacuum) to 29 s (4,275 k-points) on 4 vCPUs (AMD EPYC), summing to 94 s.", "r²SCAN+rVV10 single point (2 atoms, 4,275 k-points): 8 s on 16 vCPUs (AMD EPYC).", "r²SCAN+rVV10 relaxation in a fixed cell, 5 runs (2 atoms, 225 k-points, cell with vacuum): from 7 s (4 steps) to 35 s (5 steps) on 4 vCPUs (AMD EPYC), summing to 69 s.", "r²SCAN+rVV10 single point with band energies, 3 runs (2 atoms, 49 k-points, cell with vacuum): from 3 s (bands at 71 k-points) to 4 s (bands at 69 k-points) on 4 vCPUs (AMD EPYC), summing to 10 s.", "HSE06 single point with band energies, 2 runs (2 atoms): 18 s (98 k-points, bands at 5 k-points, cell with vacuum) and 35 s (7×7×7 k-mesh, bands at 8 k-points) on 16 vCPUs (AMD EPYC).", "Together these used 28 vCPU-minutes."]}}